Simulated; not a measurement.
{"formula": "GaAsSeS3", "space_group": "P1", "property": "lattice thermal conductivity", "of": {"temperature_K": 600}, "method": {"name": "the phonons' Boltzmann equation with three-phonon, four-phonon and isotope scattering, and wave-like tunnelling between branches, on forces from r²SCAN+rVV10", "program": "The DFT code, phono3py 4.13 and FourPhonon 1.3, with our own scripts for the force constants", "known_error": "In our test of r²SCAN near 300 K on 44 crystals that are bonded in three dimensions, it lay typically 13% above single crystals' measured values and 50% above polycrystals', and one in ten was off by a factor of 2."}, "notes": ["Se and S are ordered here on sites with like surroundings, over which a real sample may mix them at random. The conductivity is the ordered model's. Scattering by disorder is left out, so the disordered alloy's may be several times lower, above all where it mixes unlike masses.", "The conductivity is a mean over directions, for the perfect lattice as it is at 0 K, whether or not that survives to this temperature.", "The force constants were fitted to the forces in 296 randomly displaced supercells, with Born charges found by perturbation theory with r²SCAN.", "The strongest bonds set the cubic forces' share, which says little of a loosely held atom.", "The carriers' medians are weighted by the heat that each mode carries, and that of the free path needn't be the product of the other two. These medians follow whichever modes still carry the heat, so more scattering can raise them.", "Branches are counted from the lowest at each wavevector.", "The phonons' mesh has 2,197 wavevectors, and a listed mode's share of the heat is that of all its equivalent wavevectors together. The modes nearest Γ also stand for the longer waves that the mesh misses, so their shares, and those of the lowest frequencies, depend on the mesh. The four-phonon rates are sampled at random, so the lifetime and share of a mode that is scattered mostly that way can be far off.", "Tunnelling between branches is in the conductivity, and is left out of the shares of the heat and of the medians.", "An element's sites are numbered in the order in which the structure lists them.", "Wavevectors q are in the reciprocal axes of the conventional cell.", "The remaining notes are on the crystal's structure and ground state.", "The gap in r²SCAN+rVV10 is typically 20 to 30% too narrow, by our tests."], "values": {"conductivity_W_per_m_K": 1.9, "conductivity_by_axis_W_per_m_K": {"a": 1.5, "b": 1.5, "c": 2.0}, "principal_conductivities_W_per_m_K": [1.5, 1.5, 2.6], "isotopically_pure_conductivity_W_per_m_K": 1.9, "conductivity_in_100_nm_grains_W_per_m_K": 1.5, "conductivity_by_axis_within_one_100_nm_grain_W_per_m_K": {"a": 1.2, "b": 1.2, "c": 1.5}, "frequency_below_which_heat_is_carried_in_100_nm_grains_cm-1": {"50%": 46, "90%": 110}, "percent_of_heat_by_the_lowest_three_branches_in_100_nm_grains": 81, "lattice_thermal_diffusivity_mm2_per_s": 1.1, "isochoric_heat_capacity_MJ_per_m3_K": 1.67, "heat_carriers": {"median_free_path_nm": 17, "median_speed_km_per_s": 2.2, "median_lifetime_ps": 7.4, "percent_of_heat_capacity_that_carries_half_the_heat": 1.4}, "frequency_below_which_heat_is_carried_cm-1": {"50%": 40, "90%": 96}, "percent_of_heat_by_frequency_cm-1": {"0 to 20": 14, "20 to 40": 35, "40 to 60": 27, "60 to 80": 10, "80 to 100": 4, "100 to 120": 3, "120 to 140": 2, "over 140": 4}, "percent_of_heat_by_branch": {"1": 34, "2": 27, "3": 25, "4": 3, "5": 3, "6": 3, "7 to 18": 6}, "modes_that_carry_the_most_heat": [{"branch": 3, "at": "q = (0, 0, 1/13)", "equivalent_wavevectors": 2, "frequency_cm-1": 21, "speed_km_per_s": 3.6, "lifetime_ps": 55, "percent_of_heat": 1.8}, {"branch": 3, "at": "q = (0, 1/13, 0)", "equivalent_wavevectors": 2, "frequency_cm-1": 21, "speed_km_per_s": 4.0, "lifetime_ps": 32, "percent_of_heat": 1.4}, {"branch": 1, "at": "q = (1/13, 0, −1/13)", "equivalent_wavevectors": 2, "frequency_cm-1": 9, "speed_km_per_s": 2.4, "lifetime_ps": 72, "percent_of_heat": 1.1}, {"branch": 1, "at": "q = (1/13, 0, 0)", "equivalent_wavevectors": 2, "frequency_cm-1": 10, "speed_km_per_s": 2.7, "lifetime_ps": 54, "percent_of_heat": 1.1}, {"branch": 3, "at": "q = (1/13, 0, −1/13)", "equivalent_wavevectors": 2, "frequency_cm-1": 22, "speed_km_per_s": 4.1, "lifetime_ps": 21, "percent_of_heat": 1.0}, {"branch": 3, "at": "q = (0, 1/13, −1/13)", "equivalent_wavevectors": 2, "frequency_cm-1": 23, "speed_km_per_s": 4.2, "lifetime_ps": 20, "percent_of_heat": 0.9}, {"branch": 3, "at": "q = (1/13, 0, 0)", "equivalent_wavevectors": 2, "frequency_cm-1": 23, "speed_km_per_s": 4.2, "lifetime_ps": 19, "percent_of_heat": 0.9}, {"branch": 2, "at": "q = (1/13, 0, −1/13)", "equivalent_wavevectors": 2, "frequency_cm-1": 12, "speed_km_per_s": 2.4, "lifetime_ps": 57, "percent_of_heat": 0.9}], "heat_capacity_weighted_anharmonic_linewidth_percent_of_frequency": 3.0, "that_linewidth_without_four_phonon_scattering_percent": 1.6, "cubic_forces_at_classical_thermal_displacements_percent_of_harmonic": 24, "four_phonon_percent_of_heat_carrying_phonons_scattering": 21, "tunnelling_percent_of_conductivity": 5}, "structure": {"cell": {"a": 5.546, "b": 5.633, "c": 6.05, "alpha": 116.63, "beta": 117.24, "gamma": 90.12}, "sites": [["Ga", "1a", 0, 0, 0], ["As", "1a", 0.2551, 0.761, 0.5051], ["Se", "1a", 0.8611, 0.3949, 0.2396], ["S", "1a", 0.1485, 0.1177, 0.7575], ["S", "1a", 0.3689, 0.8701, 0.2549], ["S", "1a", 0.6107, 0.645, 0.7554]], "relaxed_in": "r²SCAN+rVV10", "starting_structure": "a calculated one from the Open Quantum Materials Database"}, "ground_state": {"method": "r²SCAN+rVV10", "program": "dft", "energy_above_hull_meV_per_atom": 87, "magnetic_order": "none"}, "notes_on_the_results": {"notes": ["The direction of the lowest principal value lies 12° from a.", "The conductivity would be 31% higher without four-phonon scattering, and 1% lower in the relaxation-time approximation.", "Our own correction for the longest sound waves, which phono3py's mesh samples poorly, gives 9% of the conductivity.", "The grains' walls are taken to scatter every phonon. The conductivity in grains includes 0.10 W/(m K) of tunnelling, which was calculated again with the walls' scattering added to the modes' widths. The values by axis within one grain include tunnelling.", "Tunnelling isn't calculated again for the mean values without four-phonon scattering and with one isotope of each element, but is held at 0.10 W/(m K).", "By the fitted force constants, the lowest optical mode at Γ is 71 cm⁻¹, with 56% of its kinetic energy on Se, 28% on S (17% on S2) and 11% on Ga; and the lowest mode of the waves that double the cell, at q = (0, 1/2, 1/2), is 36 cm⁻¹, with 35% of its kinetic energy on Se, 23% on Ga, 21% on S (11% on S3) and 21% on As. Under 40 cm⁻¹ the fit can be off by tens of cm⁻¹, and can hide a weak instability. A mode can be low because its atoms are heavy, so these shares needn't show which atom is held most loosely.", "A separate calculation of its harmonic spectrum, by frozen waves, found no imaginary mode at its own wavevectors."]}, "run_times": {"this_property": ["Drawing of randomly displaced supercells: 1 s on 4 vCPUs (AMD EPYC).", "r²SCAN+rVV10 single point, 92 runs: from 5 s to 25 s (both of those: 30 atoms, 9 k-points) on 16 vCPUs, summing to 13 min.", "r²SCAN+rVV10 single point, 208 runs: from 13 s (18 atoms, 12 k-points) to 30 s (30 atoms, 2×2×2 k-mesh) on 4 vCPUs (Intel Xeon), summing to 73 min.", "r²SCAN DFPT permittivity and Born charges with their ground state (6 atoms, 5×5×5 k-mesh, further k-points of its own for the field's response): 20 s on 16 vCPUs (AMD EPYC).", "phono3py and FourPhonon, phonon Boltzmann transport with three-phonon scattering and randomly sampled four-phonon processes, after a fit of force constants to given forces (6 atoms, 2,197 three-phonon q-points): 9.1 min on 16 vCPUs (Intel Xeon).", "Together these used 11 vCPU-hours."]}}